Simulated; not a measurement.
{"fragment": "HCOO", "formula": "CHO2", "covered_by": "F*, 12 in the cell, or 11.8 a nm²", "face": "Ru(0001)", "about": "Part of a network of reactions for the thermal atomic layer deposition of Ru on itself. The slab was cut from the crystal at rev-vdW-DF2's lattice (a = 2.711, c = 4.276 Å), and is 6.4 Å thick, with its lowest 50% of atoms held. In rev-vdW-DF2's tests of this slab with Cl, CO and an adatom, a finer k-mesh than the energies' moved an energy of adsorption by up to 0.01 eV (0.5%), a wider cell (where the site was the same) by 0.01 eV (0.6%), and more held layers by 0.07 eV (3.3%), where the percentages are of those energies' mean size.", "method": "Plane-wave PAW DFT in our DFT code. rev-vdW-DF2 made the structures and vibrations, from starts that learned potentials proposed, and r²SCAN+rVV10, optB88-vdW and RPBE are single points on those structures. optB88-vdW is close kin to rev-vdW-DF2, so their agreement shows little. RPBE has no dispersion, so it binds large fragments too weakly, to the slab and to each other. A star marks what is adsorbed. Energies are electronic, with no zero-point energy unless they say so. PET-MAD ran with D3 dispersion. The slab is Ru64, with its lowest 32 atoms held, in a cell of 1.02 nm² by 22.5 Å, with a dipole correction. Its k-mesh is 2×2 shifted for structures and 3×3 shifted for energies, which are extrapolated from a Gaussian smearing of 0.2 eV. Each energy had a search for lower electronic states. rev-vdW-DF2's also tested for a magnet, and the other methods have spin only where it found one. In a bond or a structure the slab's atoms are marked (s) and the layer's (l), and z is from the slab's highest atom under the layer alone. Atoms count as bonded within 1.22 times the sum of their covalent radii plus 0.1 Å, and hollows of different stacking aren't told apart. Wavenumbers are with the slab held still, so by the reduced mass the stretch of a bond to one of its atoms is too low, by up to about half where that atom is much the lighter. The layer is held still too, so the stretch of a heavy atom's bond to one of its light atoms can be several times too low. The layer's copies are spectators, and whatever the equation names is added to them. Every structure has that same count, which stay whole on the slab but are arranged anew, and its energy is taken against the layer alone, as its own search arranged it, which needn't be the lowest way. What is added can squeeze the spectators into the rest of a small cell, which can cost more than on a wide face at this coverage. Only a metal atom that is added, bare or in a complex, may bond to spectators, and not if one of its ligands is their like. Any other bond to one counts as another species, and so as another step. Whether such a layer would form, or last at a process's temperature, isn't tested here.", "the_layer_alone_in_rev-vdW-DF2": {"copies_by_their_bonds": {"F to 3 Ru": 8, "F to 1 Ru": 4}}, "known_errors": ["Against 9 binding energies of H, O and small molecules on Ru, Rh and Ir, derived from measurements, the mean absolute error was 0.33 eV (29% of the mean size) in rev-vdW-DF2, 0.49 (43%) in r²SCAN+rVV10, 0.33 (29%) in optB88-vdW and 0.29 (25%) in RPBE. In rev-vdW-DF2, all of them were too strong. RPBE's error is mostly that of NH₃ and two alkanes, which it binds too weakly or not at all. In rev-vdW-DF2, 7 differences between them of over 0.2 eV (0.61 on average) were 25% off, and 100% had the right sign. So rev-vdW-DF2 missed our pass mark (0.2 eV and 25%, with differences under 50% off and 85% right in sign). Trends between faces are barely tested. No measured case had a halogen, a precursor or a large ligand, or was on Mo or a compound.", "That check is of clean faces. Among spectators only two values were checked, water's binding among O on Ru and CO's barrier to burning among O on Rh (with 0.44 of a layer, against the measured 0.5), and the mean absolute error was 0.18 eV (20% of the mean size) in rev-vdW-DF2, 0.33 (37%) in r²SCAN+rVV10, 0.18 (21%) in optB88-vdW and 0.27 (30%) in RPBE. These are too few for a pass.", "A lower arrangement may exist. A fragment that is no step's reactant has seldom had such a start.", "Of 161 random states and tops on covered faces, a search twice as long from another seed found one lower by over 0.1 eV for 29 (18%), by 1.12 eV at most, and only a higher one for 25. It found one for 1 of the 2 that had none.", "In 14 random cases with no spin in the narrower cells, VASP's r²SCAN+rVV10 gave the saddles' heights over their two ends within 0.008 eV of this program's on average (1.0% of their mean size), and 0.04 eV at worst."], "search": "The learned potential PET-MAD relaxed 72 starts, and then 32 changes to the lowest. Some were set aside, as it bonded to a spectator (4 starts). Another learned potential relaxed the lowest again. DFT relaxed 4 of the proposed structures.", "reaction": "2 H2O(g) + CH4(g) → HCOO* + 3.5 H2(g)", "its_energy_eV": {"covered": {"rev-vdW-DF2": 1.68, "r²SCAN+rVV10": 1.68, "optB88-vdW": 1.56, "RPBE": 3.13, "range": "1.57 eV, 78% of their mean size (0.12 eV without RPBE)", "signs": "agree"}, "clean": {"rev-vdW-DF2": 0.67, "r²SCAN+rVV10": 0.73, "optB88-vdW": 0.54, "RPBE": 1.57}}, "rise_from_the_clean_face_eV": {"rev-vdW-DF2": 1.01, "r²SCAN+rVV10": 0.95, "optB88-vdW": 1.03, "RPBE": 1.56, "range": "0.61 eV, 54% of their mean size (0.08 eV without RPBE)", "signs": "agree"}, "in_rev-vdW-DF2": {"bonded": "O to 1 Ru (×2)", "bonded_on_the_clean_face": "O to 1 Ru (×2)", "bonds_to_the_slab_Å": {"O1–Ru(s)": [2.04], "O4–Ru(s)": [2.04]}, "own_bonds_Å": {"O1–C2": 1.27, "C2–H3": 1.1, "C2–O4": 1.27}, "bader_charge_e": -0.37, "bader_charges_e": {"O1": -1.05, "C2": 1.59, "H3": 0.14, "O4": -1.05}, "work_function_eV": {"the_layer_alone": 7.5, "with_it": 7.0}, "wavenumbers_cm-1": "153 177 234 342 374 395 734 962 1301 1307 1438 3021", "to_the_nearest_spectators_Å": ["C2–F(l) 2.62", "C2–F(l) 2.63", "O4–F(l) 2.64"], "structure_Å": "O1 0.00 0.00 1.99; C2 -1.13 -0.03 2.57; H3 -1.13 -0.04 3.67; O4 -2.26 -0.05 1.99; Ru(s) 0.14 -0.08 -0.04; Ru(s) -2.50 -0.07 -0.04; F(l) -1.11 -2.55 1.85; F(l) -1.42 2.48 1.83; F(l) -4.57 -1.28 1.65"}, "run_times": ["a search for a fragment's layers with the learned potential PET-MAD (88 atoms): 1,569 s on 16 vCPUs (AMD EPYC).", "anneals by molecular dynamics, and relaxations with a learned potential, and not DFT (76 atoms): 120 s on one shared H100.", "relaxations with a learned potential, and not DFT, 2 runs (76 to 80 atoms): 1 to 2 s each on one shared H100.", "rev-vdW-DF2 relaxation of a slab in our DFT code, 8 runs (76 to 80 atoms): 44 to 304 s each on 16 vCPUs (AMD EPYC, Intel Xeon).", "rev-vdW-DF2 single point on a slab in our DFT code, with a search for lower electronic states, 3 runs (76 to 80 atoms): 32 to 412 s each on 16 vCPUs (AMD EPYC, Intel Xeon).", "a search for a fragment's poses with the learned potential PET-MAD (68 atoms): 210 s on 16 vCPUs (AMD EPYC).", "a search for a fragment's poses among spectators with the learned potential PET-MAD (80 atoms): 268 s on 16 vCPUs (AMD EPYC).", "r²SCAN+rVV10 single point on a slab in our DFT code, with a search for lower electronic states, 2 runs (76 to 80 atoms): 122 to 457 s each on 16 vCPUs (AMD EPYC, Intel Xeon).", "optB88-vdW single point on a slab in our DFT code, with a search for lower electronic states, 2 runs (76 to 80 atoms): 39 to 121 s each on 16 vCPUs (AMD EPYC, Intel Xeon).", "RPBE single point on a slab in our DFT code, with a search for lower electronic states, 2 runs (76 to 80 atoms): 35 to 103 s each on 16 vCPUs (AMD EPYC, Intel Xeon).", "rev-vdW-DF2 force constants of an adsorbate by finite differences in our DFT code (80 atoms): 407 s on 16 vCPUs (AMD EPYC)."]}